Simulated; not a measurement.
{"material": "amorphous SiO₂/largely crystalline HfO₂ with an oxide layer of 50% Dy and 50% Pr", "family": "dipole layers between amorphous silica and largely crystalline hafnia", "design": {"dopant": "Pr", "codopant": "Dy", "share": 50}, "added_cations_1e14_per_cm2": {"Dy": 3.63, "Pr": 3.63}, "method": "Learned potentials made this structure. NEP89 quenched the two films, and PET-MAD relaxed them, and then, with every mass set to 25 u, melted the middle of the stack at 5000 K, held it at 3200 K for 4.5 ps, cooled it to 1400 K in 9 ps and then to 100 K, and relaxed it. r²SCAN in our DFT code at 500 eV (PAW, Γ point, dipole correction) then relaxed it for up to 12 steps, towards 0.12 eV/Å. Atoms tagged 0 stayed where the potentials put them, and those tagged 2 moved as one body. The undoped stacks' and crystalline oxides' values were calculated beforehand in our DFT code, with the same PAW files. A threshold shift is the vacuum step of a blank, which is the same stack with a layer of HfO₂, less this stack's. The learned potential is poor for open 4f shells, so it melted Y in place of Dy, and only the DFT relaxation tells the two apart. There Dy is trivalent, with its 4f electrons held in the core, so their levels are left out of the gap. The learned potential is poor for open 4f shells, so it melted La in place of Pr, and only the DFT relaxation tells the two apart. There Pr is trivalent, with its 4f electrons held in the core, so their levels are left out of the gap.", "check_against_measurements": "This method missed its check: for six elements, differences between mean shifts were 0.32 V off, where 0.25 was allowed and predicting no change gives 0.44. That supports a large change's direction, and not its size. The other quantities are unchecked. Measured with Dy alone, in other stacks: about −0.25 V from a 1 nm cap, of which an unknown share reached the interface (Van Elshocht et al., Journal of Vacuum Science and Technology B 27, 209, 2009). No measured shift was compared for Pr.", "limits": "There is no silicon channel, gate metal or fixed charge, and the layer was put at the interface by hand. The potentials have no explicit long-range electrostatics. PET-MAD's energies favour large dipoles more than r²SCAN's do, so it probably exaggerates differences between layers. The slab's free faces can set its gap. The melt's height is fixed by an assumed volume for each oxide, which the added thickness mostly repeats.", "note": "This is one small glass. Its step scatters from glass to glass by 0.6 to 1.2 V, depending on the layer, so only the mean of many is a prediction. A state's shares are as our DFT code divides it among the atoms, and another division would give other shares.", "caution": "Some of these results are doubtful; see the notes after them.", "zero_of_the_shifts": "The blank only adds HfO₂ to HfO₂, which should shift nothing, yet its vacuum step lies 0.26 ± 0.05 V from that of the stack with no layer, for an unknown cause. So the zero of these shifts is unsure by about that much, and those from the blank were mostly more negative than the measured ones.", "threshold_shift_of_all_cells_V": {"mean": -0.549, "standard_error": 0.068, "cells": 128, "mean_from_the_stack_with_no_layer": -0.284}, "r2SCAN": {"vacuum_step_hafnia_less_silica_eV": -1.217, "slab_gap_eV": 3.681, "highest_filled_state_shares": {"O": 0.95, "Si": 0.0, "Hf": 0.02, "Pr": 0.01, "Dy": 0.02}, "lowest_empty_state_shares": {"O": 0.41, "Si": 0.0, "Hf": 0.59, "Pr": 0.0, "Dy": 0.0}, "threshold_shift_V": 0.251, "largest_force_left_eV_per_angstrom": 0.097, "dopants": {"Dy": {"effective_coordination_number": 5.55, "oxygen_bond_angstrom": 2.268, "share_of_its_oxygens_on_Si": 0.35, "share_of_its_oxygens_on_Hf": 0.7}, "Pr": {"effective_coordination_number": 5.0, "oxygen_bond_angstrom": 2.386, "share_of_its_oxygens_on_Si": 0.8, "share_of_its_oxygens_on_Hf": 0.4}}, "Si_O_Si_bridges": 38, "oxygens_on_one_Si": 20, "O_O_bonds": 0}, "HSE06_on_that_structure": {"vacuum_step_hafnia_less_silica_eV": -1.315, "slab_gap_eV": 4.675}, "structure_from_the_learned_potentials": {"cell_angstrom": [10.5, 10.5, 29.0], "elements": "O Si Si Si O O O Si O O O O O O O Si O O Si Si O O Si O O Si O O Si O Si O Si O Si O O O Si O O O O O Si Si O O O Si O O O O Si O O Si O O O O O Si O Si O Si Si Si O O O O Hf O O O Hf Hf O Hf O Hf Hf O O Hf O O O O Hf O O O O Hf Hf O O O Hf O O Hf O O O O Hf O Hf Hf O O Hf Hf Hf O O O O O O O O O Hf O O Hf Hf Hf Hf O O O O Hf O O O O O O Pr O Pr Dy O Pr Dy Dy O O O O O Dy O O O Pr", "tags": "00010101100101010011101101110001011110000001000010010101011110101100010112121211111222221212111212222222112122211212121121221211112122121122211111111111111111111111", "positions_angstrom": [[7.743, 0.365, 5.385], [9.655, 6.299, 8.004], [7.18, 1.645, 6.26], [8.64, 7.029, 10.928], [1.966, 5.513, 5.587], [2.403, 3.315, 9.504], [10.245, 7.582, 7.219], [2.196, 9.539, 10.202], [0.146, 2.61, 10.561], [6.762, 8.245, 5.19], [7.498, 1.3, 7.838], [6.654, 4.252, 13.62], [8.402, 5.485, 7.353], [3.624, 6.499, 14.365], [0.429, 5.288, 7.925], [7.04, 4.166, 15.176], [3.124, 0.401, 6.611], [3.268, 7.054, 7.349], [0.868, 7.604, 12.124], [3.275, 2.686, 13.228], [7.275, 6.192, 11.044], [9.973, 4.476, 5.633], [5.724, 5.643, 10.813], [4.802, 6.271, 12.011], [5.882, 6.712, 7.178], [10.0, 5.418, 15.766], [6.352, 10.12, 12.505], [7.058, 10.086, 9.935], [1.796, 0.036, 7.481], [5.55, 1.588, 6.06], [4.544, 6.226, 7.936], [1.02, 8.547, 10.785], [3.195, 3.532, 8.028], [9.186, 6.837, 9.428], [3.874, 9.395, 16.689], [4.422, 1.805, 12.472], [10.354, 6.868, 16.46], [1.057, 1.199, 8.376], [6.973, 10.341, 8.387], [4.412, 6.795, 5.051], [4.245, 4.676, 7.554], [9.366, 8.758, 5.199], [4.045, 2.17, 8.136], [5.851, 4.054, 10.781], [7.913, 9.271, 5.78], [8.308, 4.665, 5.956], [7.144, 5.593, 5.152], [2.264, 9.379, 8.527], [1.762, 2.311, 12.773], [2.872, 6.86, 5.772], [5.365, 10.351, 8.029], [4.943, 6.284, 9.499], [7.734, 9.245, 7.428], [3.499, 9.32, 11.104], [6.051, 6.814, 5.566], [1.693, 0.613, 10.65], [7.751, 3.126, 5.93], [7.562, 9.904, 11.467], [7.052, 9.256, 18.303], [3.232, 4.304, 12.872], [8.347, 8.499, 11.491], [1.903, 3.441, 7.016], [8.624, 0.594, 11.678], [0.908, 4.65, 6.493], [3.535, 2.328, 14.768], [3.503, 5.93, 12.904], [0.64, 10.018, 6.51], [0.274, 8.526, 6.019], [4.538, 0.976, 7.178], [1.376, 2.024, 9.727], [1.712, 7.989, 5.381], [0.206, 0.458, 13.995], [4.764, 8.016, 16.909], [2.213, 5.818, 22.128], [1.277, 3.979, 18.343], [10.186, 2.322, 21.921], [1.401, 1.134, 16.541], [2.214, 9.318, 22.131], [8.686, 2.086, 19.956], [0.575, 7.339, 18.417], [2.841, 9.261, 15.442], [8.679, 5.972, 20.056], [7.265, 0.619, 20.466], [3.679, 9.317, 23.528], [6.344, 0.574, 22.426], [7.459, 2.325, 22.129], [4.931, 5.823, 21.944], [6.344, 7.572, 22.426], [7.738, 2.226, 18.248], [4.974, 0.571, 23.901], [3.145, 9.793, 18.12], [7.789, 4.074, 23.945], [6.022, 7.471, 18.538], [8.258, 4.048, 20.179], [4.815, 5.736, 18.501], [7.456, 9.323, 22.131], [5.633, 3.88, 20.299], [3.679, 2.316, 23.528], [8.936, 2.322, 23.509], [10.228, 7.572, 23.876], [7.788, 0.575, 23.944], [10.184, 5.821, 21.921], [3.678, 5.817, 23.526], [4.931, 9.322, 21.945], [0.004, 4.204, 16.749], [10.457, 1.205, 12.249], [2.531, 7.566, 23.944], [4.451, 7.881, 19.792], [2.531, 4.067, 23.944], [4.974, 7.568, 23.901], [1.099, 0.567, 22.409], [0.623, 9.197, 17.707], [8.181, 9.382, 19.974], [1.099, 4.067, 22.406], [9.528, 0.224, 19.357], [2.531, 0.567, 23.949], [4.107, 2.58, 19.919], [8.936, 5.821, 23.508], [3.337, 1.977, 16.736], [2.435, 2.117, 18.644], [10.229, 4.069, 23.877], [7.529, 6.088, 18.392], [10.226, 0.572, 23.877], [4.974, 4.071, 23.902], [9.536, 7.829, 19.635], [4.932, 2.324, 21.945], [1.838, 7.595, 20.224], [10.473, 2.502, 18.925], [3.338, 9.569, 20.154], [9.486, 2.752, 13.017], [2.214, 2.316, 22.13], [3.323, 6.132, 19.894], [1.098, 7.568, 22.406], [8.935, 9.321, 23.509], [0.872, 0.612, 18.502], [7.458, 5.822, 22.129], [7.036, 7.572, 20.397], [10.45, 5.446, 19.166], [7.789, 7.572, 23.943], [6.344, 4.073, 22.427], [10.184, 9.322, 21.921], [9.007, 0.219, 16.156], [4.41, 0.644, 20.174], [7.356, 2.57, 15.503], [1.604, 0.226, 20.324], [2.269, 6.144, 18.114], [0.571, 4.393, 12.308], [4.814, 0.212, 16.315], [6.758, 2.585, 12.23], [3.877, 5.752, 16.392], [0.772, 8.366, 13.483], [4.152, 10.002, 13.134], [6.522, 4.079, 18.323], [0.521, 9.371, 15.459], [5.861, 4.714, 16.163], [10.007, 6.621, 11.795], [2.604, 4.208, 20.091], [0.242, 5.15, 14.357], [2.724, 3.903, 16.819], [7.053, 0.685, 16.925], [2.096, 6.467, 12.123], [8.401, 5.045, 15.536], [4.902, 2.495, 18.033], [9.842, 2.188, 15.442]]}, "structure_after_r2SCAN": {"cell_angstrom": [10.5, 10.5, 29.0], "elements": "O Si Si Si O O O Si O O O O O O O Si O O Si Si O O Si O O Si O O Si O Si O Si O Si O O O Si O O O O O Si Si O O O Si O O O O Si O O Si O O O O O Si O Si O Si Si Si O O O O Hf O O O Hf Hf O Hf O Hf Hf O O Hf O O O O Hf O O O O Hf Hf O O O Hf O O Hf O O O O Hf O Hf Hf O O Hf Hf Hf O O O O O O O O O Hf O O Hf Hf Hf Hf O O O O Hf O O O O O O Pr O Pr Dy O Pr Dy Dy O O O O O Dy O O O Pr", "tags": "00010101100101010011101101110001011110000001000010010101011110101100010112121211111222221212111212222222112122211212121121221211112122121122211111111111111111111111", "positions_angstrom": [[7.743, 0.365, 5.385], [9.655, 6.299, 8.004], [7.18, 1.645, 6.26], [8.684, 7.078, 10.924], [1.966, 5.513, 5.587], [2.416, 3.329, 9.505], [10.245, 7.582, 7.219], [2.21, 9.552, 10.213], [0.117, 2.656, 10.469], [6.762, 8.245, 5.19], [7.498, 1.3, 7.838], [6.826, 4.261, 13.456], [8.402, 5.485, 7.353], [3.677, 6.573, 14.309], [0.429, 5.288, 7.925], [7.208, 4.109, 14.998], [3.124, 0.401, 6.611], [3.268, 7.054, 7.349], [0.898, 7.593, 12.098], [3.344, 2.698, 13.055], [7.272, 6.336, 11.022], [9.973, 4.476, 5.633], [5.778, 5.686, 10.757], [4.847, 6.219, 11.979], [5.882, 6.712, 7.178], [10.165, 5.379, 15.638], [6.427, 10.145, 12.513], [7.08, 10.062, 9.928], [1.796, 0.036, 7.481], [5.55, 1.588, 6.06], [4.544, 6.226, 7.936], [1.036, 8.544, 10.767], [3.195, 3.532, 8.028], [9.201, 6.86, 9.415], [4.098, 9.366, 16.474], [4.534, 1.934, 12.255], [10.47, 6.805, 16.377], [1.057, 1.199, 8.376], [6.973, 10.341, 8.387], [4.412, 6.795, 5.051], [4.245, 4.676, 7.554], [9.366, 8.758, 5.199], [4.045, 2.17, 8.136], [5.992, 4.118, 10.604], [7.913, 9.271, 5.78], [8.308, 4.665, 5.956], [7.144, 5.593, 5.152], [2.264, 9.379, 8.527], [1.857, 2.355, 12.521], [2.872, 6.86, 5.772], [5.365, 10.351, 8.029], [4.932, 6.336, 9.488], [7.734, 9.245, 7.428], [3.491, 9.4, 11.145], [6.051, 6.814, 5.566], [1.648, 0.62, 10.614], [7.751, 3.126, 5.93], [7.612, 9.929, 11.459], [7.261, 9.208, 18.105], [3.259, 4.336, 12.913], [8.477, 8.567, 11.488], [1.903, 3.441, 7.016], [8.628, 0.673, 11.62], [0.908, 4.65, 6.493], [3.566, 2.056, 14.525], [3.539, 5.966, 12.868], [0.64, 10.018, 6.51], [0.274, 8.526, 6.019], [4.538, 0.976, 7.178], [1.376, 2.044, 9.704], [1.712, 7.989, 5.381], [0.396, 0.513, 13.862], [4.942, 7.975, 16.724], [2.454, 5.778, 21.93], [1.482, 3.936, 18.158], [10.427, 2.283, 21.723], [1.52, 1.118, 16.392], [2.455, 9.279, 21.932], [8.879, 2.053, 19.771], [0.778, 7.294, 18.252], [3.029, 9.316, 15.252], [8.879, 5.92, 19.857], [7.447, 0.577, 20.262], [3.921, 9.277, 23.33], [6.585, 0.534, 22.228], [7.7, 2.286, 21.93], [5.172, 5.784, 21.746], [6.585, 7.532, 22.228], [7.965, 2.19, 18.05], [5.216, 0.531, 23.702], [3.408, 9.831, 17.902], [8.031, 4.035, 23.747], [6.223, 7.431, 18.341], [8.427, 4.007, 19.989], [5.027, 5.697, 18.316], [7.698, 9.284, 21.933], [5.808, 3.843, 20.085], [3.92, 2.277, 23.33], [9.177, 2.283, 23.311], [10.47, 7.533, 23.677], [8.029, 0.536, 23.746], [10.426, 5.782, 21.723], [3.919, 5.778, 23.328], [5.172, 9.283, 21.747], [0.207, 4.149, 16.59], [10.502, 1.237, 12.15], [2.772, 7.527, 23.746], [4.654, 7.843, 19.597], [2.773, 4.028, 23.746], [5.216, 7.529, 23.703], [1.341, 0.528, 22.211], [0.871, 9.154, 17.577], [8.374, 9.337, 19.781], [1.34, 4.028, 22.208], [9.719, 0.185, 19.19], [2.772, 0.527, 23.751], [4.309, 2.525, 19.723], [9.177, 5.782, 23.31], [3.504, 1.882, 16.562], [2.628, 2.077, 18.46], [10.471, 4.029, 23.679], [7.724, 6.041, 18.205], [10.468, 0.532, 23.678], [5.216, 4.031, 23.704], [9.736, 7.786, 19.459], [5.173, 2.284, 21.747], [2.06, 7.55, 20.041], [10.67, 2.481, 18.784], [3.552, 9.529, 19.946], [9.614, 2.792, 12.969], [2.455, 2.276, 21.932], [3.543, 6.079, 19.707], [1.34, 7.529, 22.208], [9.176, 9.282, 23.31], [1.044, 0.586, 18.348], [7.699, 5.783, 21.931], [7.228, 7.532, 20.198], [10.655, 5.392, 19.002], [8.03, 7.532, 23.745], [6.585, 4.033, 22.229], [10.426, 9.282, 21.723], [9.207, 0.164, 16.026], [4.614, 0.599, 20.008], [7.509, 2.511, 15.321], [1.827, 0.194, 20.138], [2.467, 6.064, 17.934], [0.689, 4.407, 12.18], [5.062, 0.147, 16.044], [6.835, 2.591, 12.038], [4.062, 5.692, 16.236], [0.758, 8.326, 13.462], [4.224, 10.183, 13.177], [6.72, 4.024, 18.123], [0.647, 9.44, 15.349], [6.023, 4.649, 15.983], [10.05, 6.6, 11.752], [2.806, 4.163, 19.917], [0.417, 5.17, 14.238], [2.94, 3.812, 16.599], [7.246, 0.628, 16.758], [2.142, 6.473, 12.064], [8.581, 4.94, 15.42], [5.097, 2.41, 17.832], [9.968, 2.204, 15.307]]}, "notes_on_the_results": {"known_limit": "Where our DFT code holds a lanthanide's 4f shell in the core, it uses pslibrary's PAW files with an added f projector. That projector was set by agreement with VASP, so a repeat in VASP isn't wholly independent. "}, "run_times": ["melt and quench of 2 cells with the learned potential PET-MAD, 64 runs (164 atoms): 3,172 to 6,674 s each on 4 vCPUs (AMD EPYC, Intel Xeon).", "r²SCAN relaxation in our DFT code, 128 runs (164 atoms): 151 to 1,107 s each on 16 vCPUs (AMD EPYC, Intel Xeon).", "HSE06 single point in our DFT code, 4 runs (164 atoms): 592 to 872 s each on 16 vCPUs (AMD EPYC, Intel Xeon)."]}